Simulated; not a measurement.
{"reaction": "[MoO₃F(H₂O)₂]⁻ + HF ⇌ [MoO₂F₂(OH)(H₂O)]⁻ + H₂O", "what": "Exchange of hydroxide, oxide or water for HF, to give Mo(VI) with 2 × fluoride, at a net charge of −1", "ligand": {"name": "fluoride", "as_a_neutral_molecule": "HF", "SMILES_without_its_movable_protons,_and_with_its_donors_numbered": "[F-:1]"}, "about": "An equilibrium in water at 25 °C and infinite dilution, of the sort that decides what wet etches, cleans and polishes dissolve and keep in solution. A complex here has one central atom, and is given in its lowest form found, with whatever number of bound waters that has. Ions and ligands are crossed to fill series, so many of these species would really precipitate, polymerise or react further, or form too slowly to be seen, and none of that is considered.", "series": ["Exchange of hydroxide, oxide or water for HF, to give M(VI) with 2 × fluoride, at a net charge of −1", "Exchange of hydroxide, oxide or water for L, with a charge of 0, to give Mo(VI) with 2 × L, at a net charge of −1", "Exchange of hydroxide, oxide or water for HF, to give Mo(VI) with n × fluoride, at a net charge of −1", "Exchange of hydroxide, oxide or water for HF, to give Mo(VI) with 2 × fluoride, at a net charge of q"], "method": {"solvent": "There are two models of the water, both inside a continuum. The fuller one gives each solute 12 explicit outer waters, beyond any that are bound to its centre. The other has no outer waters. The continuum has no hydrogen bonds, and hydrates small or highly charged ions too weakly, so without outer waters a reaction that neutralises charge is often too favourable by many powers of ten.", "structures": "The learned potential OrbMol-v2, with a cheap continuum and corrections from DFT, searched the number of bound waters, the donors, the protons' places, the shape and the conformation. The lowest forms were then relaxed in B3LYP-D4 by PySCF, in C-PCM water with SMD's radii, with def2-SVP on H to F, def2-TZVP on heavier atoms (less the main groups' f functions), and diffuse functions on N, chalcogens and halogens. They were ranked by their free energy in ωB97M-V, the main method, less 8 kJ/mol for each bound water, which is our estimate of its gain from outer waters. The lowest was given outer waters, as were any close second and any likely form with one or two more bound waters, which may last only among outer ones. The lowest of those was then taken, by that method and the potential's vibrations, or by DFT's own where those were in doubt. It's used in every method. The model with no outer waters uses the form from which that cluster was begun, which needn't be its own lowest. Except under its clusters, a species is described below as it is with no outer waters.", "outer_waters": "The learned potential searched about 250 arrangements of the outer waters on that form, and B3LYP-D4 relaxed the whole of the likeliest cluster in which the solute keeps its protons and ligands. Its vibrations are from one-sided differences of DFT's forces, less the potential's estimate of their anharmonic error. A solute X has the chemical potential of X(H₂O)₁₂, less that of (H₂O)₁₂ at a twelfth of the liquid's concentration. One minimum so stands for the liquid's many arrangements. Bound waters may come off as it relaxes, which leaves more than 12 outer ones, and those further ones are subtracted at water's own chemical potential. The solute's conformation isn't searched again among the waters, so it may keep an inner hydrogen bond that they would really open. A free ligand, or an ion with only water's ligands, usually has the mean of two or three independent searches. Any CCSD(T) value with outer waters is ωB97M-V's, plus what CCSD(T) changes in the reaction without them, in which each proton is for this counted as H₃O⁺ less H₂O. There is none if a species has another form among the waters.", "free_energies": "All methods share the terms for nuclear motion: a rigid rotor with B3LYP-D4's unscaled harmonic vibrations, from differences of its forces, with Grimme's free-rotor entropy for modes under about 100 cm⁻¹. Small imaginary wavenumbers, which waters' nearly free turns often give, count as real. The terms include the spin's multiplicity and the symmetry number, which for a complex and its clusters is that of its donors on the nearest ideal polyhedron, halved if it's chiral and its ligand isn't. A linear complex has the whole molecule's, if that is larger. Other forms, conformers and orbital degeneracy aren't counted. Solutes are at 1 mol/L, and water is the pure liquid.", "stand_ins": "So it searched again, with a closed-shell element standing in for the centre, for the forms and outer waters of [MoO₃F(H₂O)]⁻, and for the forms and outer waters of [MoO₂F₂(OH)]⁻. DFT relaxed both results with the real element, and the second was taken if it was clearly lower or a new form.", "energies": "Final energies are single points by PySCF, in the def2-TZVPD basis with density fitting, in SMD's continuum of water at 25 °C, with SMD18's radii for Br and I and at least 2 Å for each metal. Elements past Kr have def2's scalar-relativistic core potentials, and there is no other relativity, no spin–orbit coupling and no counterpoise correction. The second continuum is C-PCM, with 1.2 times the van der Waals radii (1.32 Å for H, and at least 2.4 Å for metals) and no surface tensions. The values in a vacuum are on the same structures. There most ions with two or more negative charges don't bind their last electrons, which only the basis holds in. CCSD(T) is a composite estimate of its basis limit in a vacuum, with ωB97M-V's solvation energy added: Hartree–Fock in quadruple zeta, MP2's correlation extrapolated from triple and quadruple zeta (both by PySCF), and Psi4's DLPNO-CCSD(T) less its local MP2 in triple zeta, with its normal cut-offs, but for a tight one on pairs and looser ones on triples. The bases are jun-cc-pV(n+d)Z for H, B to F and Al to Cl, cc-pwCVnZ for the d block, and aug-cc-pwCVnZ less its highest diffuse shell for the heavier p block, with core potentials from Cu on. The d block's outer cores and the heavier p block's d shells are correlated, and other cores are frozen. On 14 small reactions of ours, the local approximation was 0.014 eV (0.6% of their mean size) from canonical CCSD(T) on average, and at most 0.04 eV (3%), and bound every complex a little too weakly. The local approximation can err more for a metal's oxo ions than for other species. On seven such reactions it was within 0.04 eV of canonical CCSD(T) for four, and off by 1.0, 2.2 and 2.3 powers of ten for the rest, the last being for HMnO₄'s pKa with no outer waters, which it puts at −2.0 against the canonical −4.3 (about 50% off).", "water": "With outer waters, a water molecule's chemical potential is the step from (H₂O)₁₂ to (H₂O)₁₃, by the means of about 16 searches of each. Without them, it's that of one molecule in the continuum, at 55.34 mol/L.", "properties": "Charges, spins and Wiberg's bond orders are of ωB97M-V's orbitals in SMD, in intrinsic atomic orbitals that are built on the free atoms' Hartree–Fock orbitals. The frontier levels are that calculation's too, where the lowest empty one is often a diffuse state, and the dipole is about the centre of mass.", "tests": "Of 464 species that were searched again with twice the starts, 13 came out over 14 kJ/mol lower with outer waters, which is 2.5 powers of ten in a constant, and 13 as much higher. The largest fall was 25 kJ/mol. Of 925 searches of outer waters on ions that had several, 1 ended over 25 kJ/mol above their middle one, or the lower of two. Such a stray is left out, but wouldn't be noticed in a complex with a ligand, which nearly always has only one. In 189 reactions with no outer waters, ωB97M-V/def2-QZVPPD was 2.9 kJ/mol from the main method on average (4.2% of their free energies' mean size). In 189 reactions with no outer waters, ωB97M-V by Psi4 was 0.9 kJ/mol from the main method on average (1.3% of their free energies' mean size).", "runs": "The runs below include those on rival forms, whose warnings needn't apply to the forms that are used."}, "results": [{"model": "with 12 outer waters", "equation": "[MoO₃F(H₂O)₂]⁻ + HF ⇌ [MoO₂F₂(OH)(H₂O)]⁻ + H₂O", "known_error": "We found too few measured constants of this sort to check it. As a rough guide, this is the check of our binding constants. Against 553 binding constants that were measured, or follow from measured constants, ωB97M-V's values with 12 outer waters were 2.5 powers of ten off on average (50% of their mean size), with a mean error of +1.8.", "scatter": "Independent searches of one solute's outer waters scatter by about 6 kJ/mol, which here is a standard deviation of about 1.5 in the value.", "log₁₀ K of exchange": {"ωB97M-V": 1.4, "PBE0-D3(BJ)": -0.4, "r²SCAN-D4": -1.2}, "agreement": "The 3 methods differ in sign, and span 2.6, or 186% of ωB97M-V's value. They share the structures and the model of the water, whose errors aren't in that spread."}, {"model": "with no outer waters", "equation": "[MoO₃F(H₂O)]⁻ + HF ⇌ [MoO₂F₂(OH)]⁻ + H₂O", "known_error": "We found too few measured constants of this sort to check it. As a rough guide, this is the check of our binding constants. Against 553 binding constants that were measured, or follow from measured constants, ωB97M-V's values with no outer waters were 9.3 powers of ten off on average (185% of their mean size), with a mean error of +9.3.", "log₁₀ K of exchange": {"ωB97M-V": 5.8, "PBE0-D3(BJ)": 5.1, "r²SCAN-D4": 6.0, "LC-ωPBE-D3(BJ)": 6.6}, "in_another_continuum": {"ωB97M-V in C-PCM": 6.9}}], "free_energy's_parts_kJ_per_mol": {"ωB97M-V energy in a vacuum": -84.6, "ωB97M-V SMD solvation": 41.7, "B3LYP-D4 nuclear motion, with spin and symmetry": 10.1, "total with no outer waters": -32.9, "ωB97M-V change to the model with outer waters": 25.1, "total with 12 outer waters": -7.9}, "species": [{"species": "[MoO₃F(H₂O)]⁻", "spin": "singlet", "coordination_number": 5, "shape": "distorted trigonal bipyramidal", "opposite_each_other": ["H₂O and O"], "bonds_to_the_centre": [{"donor": "F", "B3LYP-D4_lengths_Å": [1.927], "ωB97M-V_bond_orders": [0.53]}, {"donor": "O", "B3LYP-D4_lengths_Å": [1.732, 1.735, 1.735], "ωB97M-V_bond_orders": [1.54, 1.5, 1.5]}, {"donor": "H₂O", "B3LYP-D4_lengths_Å": [2.574], "ωB97M-V_bond_orders": [0.11]}], "ωB97M-V_charges_e": {"Mo": 1.89, "F": -0.6, "O, on average": -0.79, "H₂O": 0.07}, "most_positive_proton": {"on": "O", "ωB97M-V_charge_e": 0.42, "B3LYP-D4_bond_length_Å": 0.97}, "ωB97M-V_levels_eV": {"highest filled": -10.288, "lowest empty": 0.784}, "ωB97M-V_dipole_D": 6.75, "ωB97M-V_SMD_solvation_energy_kJ_per_mol": -300.1, "CCSD_T1_diagnostic": 0.0245, "B3LYP-D4_zero_point_energy_kJ_per_mol": 91.5, "symmetry_number": 1, "searched": {"relaxations by the learned potential": 396, "constitutions ranked by DFT": 21, "forms that DFT began to relax": 15}, "other_forms": [{"form": "[MoO₃F]⁻", "spin": "singlet", "shape": "tetrahedral", "donors": {"F": 1, "O": 3}, "free_energy_above_it_with_no_outer_waters_kJ_per_mol": {"ωB97M-V": -16.4, "PBE0-D3(BJ)": -19.4, "r²SCAN-D4": -12.5, "LC-ωPBE-D3(BJ)": -20.1}}, {"form": "[MoO₂F(OH)₂]⁻", "spin": "singlet", "shape": "square pyramidal", "donors": {"F": 1, "O": 2, "OH": 2}, "free_energy_above_it_with_no_outer_waters_kJ_per_mol": {"ωB97M-V": 5.9, "PBE0-D3(BJ)": 7.7, "r²SCAN-D4": 5.7, "LC-ωPBE-D3(BJ)": 4.5}}], "forms_compared_with_outer_waters": {"about": "Each is from its own search, and as DFT left it. Their free energies are by ωB97M-V and the learned potential's vibrations, and are unsure by about 10 kJ/mol. ", "forms": [{"form": "[MoO₃F(H₂O)₂]⁻", "spin": "singlet", "shape": "octahedral", "donors": {"F": 1, "O": 3, "H₂O": 2}, "free_energy_kJ_per_mol": 0}, {"form": "[MoO₃F(H₂O)]⁻", "spin": "singlet", "shape": "trigonal bipyramidal", "donors": {"F": 1, "O": 3, "H₂O": 1}, "free_energy_kJ_per_mol": 18}]}, "its_clusters_with_outer_waters": [{"its_form_in_this_cluster": {"form": "[MoO₃F(H₂O)₂]⁻", "spin": "singlet", "shape": "octahedral", "donors": {"F": 1, "O": 3, "H₂O": 2}}, "hydrogen_bonds_given_to_the_outer_waters": 4, "hydrogen_bonds_taken_from_them": 7, "ωB97M-V_charge_on_them_e": -0.13, "B3LYP-D4_bonds_to_the_centre_Å": {"F": [2.083], "O": [1.734, 1.748, 1.752], "H₂O": [2.301, 2.311]}, "ωB97M-V_chemical_potential_less_that_with_no_outer_waters_kJ_per_mol": 2.3}]}, {"species": "HF", "spin": "singlet", "most_positive_proton": {"on": "F", "ωB97M-V_charge_e": 0.511, "B3LYP-D4_bond_length_Å": 0.936}, "ωB97M-V_most_negative_donor's_charge_e": -0.51, "ωB97M-V_levels_eV": {"highest filled": -14.327, "lowest empty": 2.126}, "ωB97M-V_dipole_D": 2.17, "ωB97M-V_SMD_solvation_energy_kJ_per_mol": -17.9, "CCSD_T1_diagnostic": 0.01, "B3LYP-D4_zero_point_energy_kJ_per_mol": 23.4, "symmetry_number": 1, "searched": {"relaxations by the learned potential": 88, "constitutions ranked by DFT": 1, "forms that DFT began to relax": 1}, "its_clusters_with_outer_waters": [{"hydrogen_bonds_given_to_the_outer_waters": 1, "hydrogen_bonds_taken_from_them": 2, "ωB97M-V_charge_on_them_e": 0.17, "ωB97M-V_chemical_potential_less_that_with_no_outer_waters_kJ_per_mol": -12.1}, {"hydrogen_bonds_given_to_the_outer_waters": 1, "hydrogen_bonds_taken_from_them": 1, "ωB97M-V_charge_on_them_e": 0.16, "ωB97M-V_chemical_potential_less_that_with_no_outer_waters_kJ_per_mol": -9.1}, {"hydrogen_bonds_given_to_the_outer_waters": 1, "hydrogen_bonds_taken_from_them": 2, "ωB97M-V_charge_on_them_e": 0.17, "ωB97M-V_chemical_potential_less_that_with_no_outer_waters_kJ_per_mol": -8.6}]}, {"species": "[MoO₂F₂(OH)]⁻", "spin": "singlet", "coordination_number": 5, "shape": "distorted trigonal bipyramidal", "opposite_each_other": ["F and OH"], "bonds_to_the_centre": [{"donor": "F", "B3LYP-D4_lengths_Å": [1.954, 1.965], "ωB97M-V_bond_orders": [0.52, 0.49]}, {"donor": "O", "B3LYP-D4_lengths_Å": [1.706, 1.707], "ωB97M-V_bond_orders": [1.68, 1.71]}, {"donor": "OH", "B3LYP-D4_lengths_Å": [1.936], "ωB97M-V_bond_orders": [0.73]}], "ωB97M-V_charges_e": {"Mo": 2.0, "F, on average": -0.62, "O, on average": -0.66, "OH": -0.45}, "most_positive_proton": {"on": "O", "ωB97M-V_charge_e": 0.404, "B3LYP-D4_bond_length_Å": 0.971}, "ωB97M-V_levels_eV": {"highest filled": -10.953, "lowest empty": -0.016}, "ωB97M-V_dipole_D": 2.92, "ωB97M-V_SMD_solvation_energy_kJ_per_mol": -245.5, "CCSD_T1_diagnostic": 0.0244, "B3LYP-D4_zero_point_energy_kJ_per_mol": 60.0, "symmetry_number": 1, "searched": {"relaxations by the learned potential": 396, "constitutions ranked by DFT": 20, "forms that DFT began to relax": 10}, "other_forms": [{"form": "[MoO₂F₂(OH)(H₂O)]⁻", "spin": "singlet", "shape": "octahedral", "donors": {"F": 2, "O": 2, "H₂O": 1, "OH": 1}, "free_energy_above_it_with_no_outer_waters_kJ_per_mol": {"ωB97M-V": 3.6, "PBE0-D3(BJ)": 9.1, "r²SCAN-D4": 1.7, "LC-ωPBE-D3(BJ)": 7.9}}], "B3LYP-D4_harmonic_wavenumbers_cm⁻¹": "57 177 240 261 280 302 326 370 468 536 596 749 916 982 3772", "B3LYP-D4_atoms_Å": "Mo 0.000 0.000 0.000; F -0.707 -0.220 1.820; F -1.754 -0.788 -0.350; O -0.295 1.484 -0.787; O 0.802 -1.052 -1.079; O 1.612 0.414 0.989; H 1.493 0.915 1.812", "its_clusters_with_outer_waters": [{"its_form_in_this_cluster": {"form": "[MoO₂F₂(OH)(H₂O)]⁻", "spin": "singlet", "shape": "octahedral", "donors": {"F": 2, "O": 2, "OH": 1, "H₂O": 1}}, "hydrogen_bonds_given_to_the_outer_waters": 3, "hydrogen_bonds_taken_from_them": 6, "ωB97M-V_charge_on_them_e": -0.14, "B3LYP-D4_bonds_to_the_centre_Å": {"F": [1.955, 2.1], "O": [1.702, 1.705], "OH": [1.943], "H₂O": [2.414]}, "ωB97M-V_chemical_potential_less_that_with_no_outer_waters_kJ_per_mol": 8.4}], "the_first_cluster's_B3LYP-D4_atoms_Å": "Mo 0.000 0.000 0.000; F -0.814 -1.445 1.287; F -1.870 0.042 -0.570; O -0.095 1.262 1.138; O 0.652 0.725 -1.398; O 1.665 -0.856 0.519; H 1.659 -1.341 1.382; O 1.200 -2.179 2.892; H 1.385 -3.130 2.852; H 0.302 -2.078 2.509; O -1.346 -1.206 -3.888; H -2.299 -1.419 -3.775; H -0.931 -1.464 -3.035; O -1.523 1.511 -4.014; H -1.280 1.786 -4.911; H -1.372 0.530 -3.995; O -0.198 -1.923 -1.445; H -0.727 -2.656 -1.054; H 0.708 -2.285 -1.603; O -4.241 1.198 -3.534; H -3.299 1.396 -3.751; H -4.280 0.215 -3.536; O 3.895 0.782 0.287; H 4.643 0.255 0.603; H 3.116 0.188 0.385; O -4.074 -1.581 -3.402; H -4.659 -2.238 -3.807; H -4.077 -1.766 -2.424; O -1.830 -3.555 0.054; H -1.496 -2.920 0.728; H -1.648 -4.443 0.396; O 2.466 -2.481 -1.542; H 2.750 -3.353 -1.227; H 2.386 -1.927 -0.730; O -2.143 3.531 -0.641; H -2.293 4.360 -1.118; H -2.983 3.025 -0.758; O -4.460 2.046 -0.964; H -5.257 2.594 -0.914; H -4.425 1.727 -1.905; O -3.886 -1.819 -0.720; H -3.348 -2.600 -0.472; H -3.254 -1.080 -0.611"}], "run_times": ["a search by a learned potential (OrbMol-v2, with a cheap continuum), with single points by B3LYP-D4 in C-PCM water in PySCF, 4 runs (2 to 14 atoms): 18 to 69 s each on 8 vCPUs (AMD EPYC, Intel Xeon).", "relaxation of the likeliest forms by B3LYP-D4 in C-PCM water, in PySCF, 3 runs (11 atoms): 114 to 172 s each on 8 vCPUs (AMD EPYC).", "a search by a learned potential (OrbMol-v2, with a cheap continuum), with single points and forces by B3LYP-D4 in C-PCM water in PySCF, 2 runs (13 to 14 atoms): 124 to 183 s each on 8 vCPUs (AMD EPYC).", "a search by a learned potential (OrbMol-v2, with a cheap continuum and a closed-shell stand-in for the centre), with single points and forces by B3LYP-D4 in C-PCM water in PySCF, 2 runs (13 to 14 atoms): 100 to 158 s each on 8 vCPUs (AMD EPYC, Intel Xeon).", "relaxation of the likeliest forms by B3LYP-D4 in C-PCM water, in PySCF, 5 runs (2 to 10 atoms): 16 to 168 s each on 4 vCPUs (AMD EPYC).", "vibrations by B3LYP-D4 in C-PCM water, in PySCF, 7 runs (2 to 10 atoms): 5 to 212 s each on 4 vCPUs (AMD EPYC, Intel Xeon).", "def2-TZVPD single points in PySCF, in four functionals in SMD water, and in ωB97M-V also in C-PCM and a vacuum, 12 runs (2 to 11 atoms): 9 to 248 s each on 4 vCPUs (AMD EPYC).", "a search for forms with more bound waters by a learned potential (OrbMol-v2, with a cheap continuum), with single points by B3LYP-D4 in C-PCM water in PySCF, 2 runs (13 to 14 atoms): 40 to 48 s each on 8 vCPUs (AMD EPYC, Intel Xeon).", "a search of outer waters by a learned potential (OrbMol-v2, with a cheap continuum), 8 runs (38 to 47 atoms): 374 to 1,168 s each on 32 vCPUs (AMD EPYC, Intel Xeon).", "relaxation with outer waters by B3LYP-D4 in C-PCM water, in PySCF, 13 runs (38 to 47 atoms): 313 to 1,365 s each on 16 vCPUs (AMD EPYC, Intel Xeon).", "a search of outer waters by a learned potential (OrbMol-v2, with a cheap continuum), with a closed-shell stand-in for the centre, 5 runs (41 to 47 atoms): 631 to 1,056 s each on 32 vCPUs (AMD EPYC, Intel Xeon).", "def2-TZVPD single points in PySCF, in three functionals in SMD water, 5 runs (41 to 47 atoms): 731 to 1,039 s each on 16 vCPUs (AMD EPYC).", "vibrations with outer waters by B3LYP-D4 in C-PCM water, in PySCF, 6 runs (38 to 47 atoms): 856 to 1,775 s each on 32 vCPUs (AMD EPYC).", "def2-TZVPD single points in PySCF, in three functionals in SMD water, 3 runs (38 atoms): 551 to 857 s each on 8 vCPUs (AMD EPYC, Intel Xeon)."]}